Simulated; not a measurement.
{"material": "amorphous Al₇₈Mg₂₂ oxide", "nominal_atomic_percent": {"Al": 32.64, "Mg": 9.21, "O": 58.16}, "how_its_cells_were_made": "The learned potential PET-MAD-S 1.6 cooled 6 melts of about 98 atoms (starting temperature 3100 to 3600 K) at 68 to 79 K/ps, with its pressure corrected to DFT's, to 45% of their starting temperature, and then to 300 K in a few ps. VASP, in r²SCAN+rVV10 without spin, then relaxed each glass's atoms and volume at 0 K. Springs kept the hot anions from pairing. So fast a quench leaves more disorder than a real glass has, and the composition may really crystallise or unmix.", "cell": "Number 1 of 6. One cell's values scatter about the glass's.", "atoms_in_the_cell": {"Al": 32, "Mg": 9, "O": 57}, "structure": {"method": "A learned potential's quench, last relaxed in r²SCAN+rVV10 by our DFT code.", "cubic_cell_side_angstrom": 10.279, "positions_angstrom": {"Al": [[6.25, 6.52, 0.91], [0.17, 3.79, 1.51], [6.24, 0.2, 8.71], [9.12, 5.63, 10.04], [3.15, 9.09, 1.2], [2.77, 2.37, 3.06], [7.61, 7.28, 5.93], [6.38, 9.7, 1.48], [0.59, 7.55, 8.1], [5.78, 6.05, 8.5], [4.85, 2.89, 7.78], [9.44, 10.11, 1.65], [10.11, 9.57, 5.87], [2.15, 4.98, 7.25], [3.13, 10.21, 5.54], [3.09, 9.68, 8.33], [3.3, 6.81, 9.34], [6.05, 1.47, 4.95], [4.19, 4.18, 5.49], [9.48, 10.17, 8.88], [1.83, 4.71, 4.07], [8.65, 1.66, 6.62], [9.8, 4.74, 6.39], [5.0, 8.06, 6.88], [4.21, 1.3, 0.24], [7.47, 2.27, 2.01], [5.19, 8.99, 3.87], [0.0, 2.99, 8.92], [2.76, 3.86, 10.12], [8.23, 8.27, 3.59], [1.25, 10.15, 3.54], [5.83, 6.39, 3.97]], "Mg": [[3.55, 6.21, 2.11], [7.07, 3.41, 9.4], [6.95, 4.32, 6.22], [5.07, 3.65, 2.12], [1.57, 2.17, 6.4], [9.92, 2.49, 3.95], [0.79, 7.29, 1.86], [7.77, 7.88, 9.28], [2.61, 7.32, 4.81]], "O": [[4.65, 9.4, 2.09], [2.61, 0.62, 7.1], [3.49, 3.71, 3.93], [4.26, 6.65, 7.71], [3.42, 4.47, 1.28], [3.5, 8.57, 6.03], [4.33, 7.38, 3.65], [10.17, 0.74, 2.99], [6.43, 2.31, 3.44], [0.73, 6.14, 7.03], [6.7, 7.35, 7.66], [6.83, 9.26, 3.23], [6.46, 3.1, 0.87], [0.78, 3.66, 7.5], [10.13, 1.09, 5.75], [3.3, 3.53, 6.96], [4.94, 6.44, 10.03], [2.23, 8.1, 8.54], [2.48, 5.24, 9.01], [9.63, 7.12, 9.27], [1.31, 9.15, 4.99], [7.8, 9.73, 8.72], [4.74, 0.22, 4.76], [4.89, 9.49, 8.03], [5.56, 5.23, 5.22], [1.87, 9.15, 2.33], [2.3, 1.16, 4.32], [0.47, 4.07, 5.01], [8.98, 4.01, 9.38], [7.36, 5.87, 9.96], [10.24, 9.15, 7.58], [7.37, 0.82, 5.88], [5.69, 0.37, 0.1], [9.46, 1.55, 8.28], [7.84, 0.58, 1.51], [8.6, 3.34, 6.28], [1.82, 6.25, 3.24], [6.0, 8.03, 5.4], [6.25, 1.88, 8.29], [2.75, 5.43, 5.56], [3.87, 2.63, 9.37], [6.88, 8.14, 0.78], [1.3, 3.33, 2.8], [7.58, 6.71, 4.03], [3.11, 10.21, 10.05], [8.38, 5.79, 6.42], [9.46, 8.46, 2.38], [1.08, 3.13, 0.04], [8.81, 8.54, 5.3], [2.77, 7.41, 0.71], [10.2, 10.03, 0.12], [5.67, 5.67, 2.32], [9.02, 3.08, 2.24], [10.17, 5.5, 1.16], [5.36, 2.78, 5.96], [3.79, 1.86, 1.82], [5.93, 4.38, 8.04]]}}, "density": {"method": "The volume that VASP's r²SCAN+rVV10 gave after the learned potential's quench.", "known_error": "It was 4% from the measured density (root mean square) in 45 oxide glasses and dense films.", "g_per_cm3": 3.05}, "thermal_conductivity": {"method": "Calculated by the harmonic theory of Allen and Feldman, in r²SCAN+rVV10 without spin, by our plane-wave PAW DFT code. That relaxed the cell's atoms again at its volume, to 0.003 eV/Å, and found its force constants by perturbation theory, at 500 eV and Γ. They were interpolated to 4×4×4 wavevectors, with the long-ranged forces of the Born charges. A mode's diffusivity sums its couplings to the others by the heat flux, and we gave that sum's delta function a Gaussian's standard deviation of 1.5 meV, which is four spacings of the lower half of the modes. The modes have Bose–Einstein statistics, and the structure is frozen at every temperature. Anharmonicity, the long free paths of sound waves, any electrons' heat and a film's interfaces are left out.", "known_error": "It usually reads low, and it failed its check on films. For about 55 bulk oxide glasses at room temperature, it gave a median 0.8 of the measured value, and 0.65 to 1.1 for eight in ten. About a quarter of those were measured as diffusivities, which we multiplied by our own heat capacities. For 19 oxide and nitride films the median was 0.8 too, but that range was 0.5 to 1.6, and it predicted the changes between one laboratory's films no better than assuming none. In–Zn and In–Ga–Zn oxides read 0.45 to 0.75, and no oxide of Hf or Zr could be checked. Other temperatures are nearly unchecked, and the cold values can be much lower still, as Si₃N₄'s was at 100 K.", "cautions": ["Some of these results are doubtful; see the notes after them."], "at_300_k_w_per_m_k": 1.48, "along_x_y_and_z_at_300_k_w_per_m_k": [1.44, 1.48, 1.52], "by_temperature_w_per_m_k": {"100 K": 0.584, "150 K": 0.921, "200 K": 1.17, "250 K": 1.35, "300 K": 1.48, "400 K": 1.65, "500 K": 1.74, "600 K": 1.8}, "notes_on_the_results": {"cautions": ["In this cell, halving or doubling the Gaussian changes the value at 100 K by 10%."]}}, "dielectric_response": {"method": "Perturbation theory in r²SCAN+rVV10 by our DFT code, on a shifted 2×2×2 mesh, with the ions' part from the harmonic modes at Γ. One soft mode can dominate that part in a cell.", "known_error": "These weren't themselves checked against measurements. In 356 oxide cells both constants were a median 2% above those of a method in VASP, whose static constant erred by about 25% against measured oxides. That one was 1.6 to 1.8 times too high for five of nine films with much La or Zr, and only 0.4 to 0.6 of the four highest measured constants, those of Nb₂O₅, SrTa₂O₆, LaLuO₃ and a bismuth borate.", "electronic_dielectric_constant": 2.77, "static_dielectric_constant": 8.04, "mean_born_charges_e": {"Al": 2.67, "Mg": 2.04, "O": -1.82}}, "run_times": ["r²SCAN+rVV10 relaxation, perturbation theory with a field and Allen–Feldman sums in our DFT code (98 atoms): 349 s on 16 vCPUs (AMD EPYC)."]}